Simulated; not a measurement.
{"formula": "Bi12GeO20", "space_group": "I23", "property": "the gap, split-off energies, and Rashba and valley splittings of an insulator", "method": {"name": "a study of the band edges with spin–orbit coupling, starting from the crystal as relaxed in r²SCAN", "program": "dft", "settings": {"functional": "r2SCAN"}, "run_in": "r²SCAN with spin–orbit coupling", "as_run": ["The DFT code calculated the crystal again in r²SCAN with spin–orbit coupling, self-consistently and with no atom moved."], "in_general": "The DFT code finds the band edges self-consistently with spin–orbit coupling, on the ground state's structure. A Rashba or other linear coefficient is half the slope at which the spins' branches part, from where time reversal joins them. In r²SCAN, split-off energies lie typically 5% under the measurements in Carrier and Wei (arXiv:cond-mat/0403409). One giant Rashba splitting matches Sakano's photoemission (arXiv:1205.3005). The gaps are too narrow. The DFT code gives the levels and spins. Our own scripts take their differences and slopes, and take the crystal field out of a split-off energy by Hopfield's model."}, "notes": ["The DFT code calculated the crystal again in r²SCAN with spin–orbit coupling, self-consistently and with no atom moved."], "caution": "Some of these results are doubtful; see the notes after them.", "values": {"band_gap_with_spin–orbit_coupling_in_r²SCAN_in_eV": 2.62, "split-off_energy_of_the_valence_edge_in_r²SCAN_in_eV": null, "spin_splitting_at_the_valence_edge_in_r²SCAN_in_meV": 2, "linear_coefficient_of_the_valence_edge's_spin_splitting_in_r²SCAN_in_eV_Å": null, "share_of_Rashba's_pattern_in_the_valence_edge's_spins_in_r²SCAN_in_%": null, "share_of_the_valence_edge's_spins_on_one_axis_in_r²SCAN_in_%": null, "overall_share_of_the_valence_edge's_spins_on_one_axis_in_r²SCAN_in_%": null, "split-off_energy_of_the_conduction_edge_in_r²SCAN_in_eV": null, "spin_splitting_at_the_conduction_edge_in_r²SCAN_in_meV": 175, "linear_coefficient_of_the_conduction_edge's_spin_splitting_in_r²SCAN_in_eV_Å": null, "share_of_Rashba's_pattern_in_the_conduction_edge's_spins_in_r²SCAN_in_%": null, "share_of_the_conduction_edge's_spins_on_one_axis_in_r²SCAN_in_%": null, "overall_share_of_the_conduction_edge's_spins_on_one_axis_in_r²SCAN_in_%": null, "valley_splitting_of_the_valence_edge_in_r²SCAN_in_meV": 0}, "structure": {"cell": {"a": 10.191}, "sites": [["Bi", "24f", 0.0165, 0.1762, 0.6813], ["Ge", "2a", 0, 0, 0], ["O", "8c", 0.1003, 0.1003, 0.1003], ["O", "8c", 0.3049, 0.3049, 0.3049], ["O", "24f", 0.0127, 0.3663, 0.2515]], "relaxed_in": "r²SCAN", "starting_structure": "a measured one from the Crystallography Open Database"}, "notes_on_the_results": {"notes": ["Band gap with the coupling: 2.62 eV, indirect, from a point near k = (0.03, 0.02, 0.01) to a point near k = (0.68, 0, 0), against 2.94 eV without it. Here k is in the reciprocal axes of the conventional cell.", "Without the coupling, the valence edge at Γ is a threefold level. With it, the second pair of levels there lies under 1 meV lower than the first, and the third 4.9 meV lower. The closest fit to one threefold level has a split-off energy of 4.9 meV. That doesn't count as a value, since without the coupling another level lies 306 meV lower, and the coupling here may be strong enough to mingle the two.", "Without the coupling, the conduction edge isn't a threefold level that lies clear of the other bands, so it gets no split-off energy.", "Spins at the valence edge: the band's two branches lie 2.3 meV apart. The edge lies 0.024 Å⁻¹ from Γ, where time reversal makes them meet, and 2.9 meV higher than the band there. That is more than the splitting, so the edge has been moved by something else, and no linear coefficient describes it.", "Spins at the conduction edge: the band's two branches lie 175 meV apart. The edge lies 0.199 Å⁻¹ from H, where time reversal makes them meet, and 87 meV lower than the band there. At H the level is fourfold, or nearly, so no one linear coefficient describes it. In the directions that were tried, a step of 0.004 Å⁻¹ parts the two levels nearest the gap as an α of up to 0.26 eV Å would, which doesn't count."]}, "run_times": {"this_calculation": ["r²SCAN+SOC single point with band energies (33 atoms, 3×3×3 k-mesh, with a search for the band edges over many further k-points): 13 min on 16 vCPUs (AMD EPYC)."]}}